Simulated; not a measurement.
{"material": "amorphous Ta₃₈Al₃₆Ti₂₆ oxide", "nominal_atomic_percent": {"Al": 11.96, "O": 66.78, "Ta": 12.62, "Ti": 8.64}, "how_its_cells_were_made": "The learned potential PET-MAD-S 1.6 cooled 6 melts of about 98 atoms (starting temperature 3800 to 4400 K) at 83 to 96 K/ps, with its pressure corrected to DFT's, to 45% of their starting temperature, and then to 300 K in a few ps. VASP, in r²SCAN+rVV10 without spin, then relaxed each glass's atoms and volume at 0 K. Springs kept the hot anions from pairing. So fast a quench leaves more disorder than a real glass has, and the composition may really crystallise or unmix.", "cell": "Number 5 of 6. One cell's values scatter about the glass's.", "atoms_in_the_cell": {"Al": 11, "O": 65, "Ta": 13, "Ti": 8}, "structure": {"method": "A learned potential's quench, last relaxed in r²SCAN+rVV10 by our DFT code.", "cubic_cell_side_angstrom": 10.682, "positions_angstrom": {"Al": [[3.17, 10.25, 1.65], [4.7, 7.53, 2.07], [8.9, 3.49, 7.88], [4.97, 0.98, 3.55], [4.47, 8.94, 6.95], [5.97, 6.84, 7.37], [3.63, 5.16, 0.25], [10.59, 5.48, 8.72], [1.24, 2.46, 8.02], [4.54, 8.19, 10.12], [3.07, 2.79, 1.99]], "O": [[4.11, 3.94, 1.33], [2.49, 6.88, 6.8], [2.7, 1.88, 8.99], [0.2, 1.63, 9.39], [1.86, 5.4, 0.43], [3.73, 1.14, 2.24], [1.91, 10.31, 0.4], [10.2, 10.02, 10.15], [4.89, 7.47, 5.95], [1.56, 8.35, 4.9], [6.77, 5.49, 6.34], [0.92, 6.34, 3.12], [7.45, 7.82, 6.9], [7.95, 3.91, 9.37], [5.76, 10.15, 6.89], [3.89, 4.61, 9.27], [2.85, 1.4, 5.32], [9.04, 0.02, 6.41], [4.44, 6.7, 0.49], [8.52, 7.53, 10.2], [0.62, 0.16, 4.57], [2.85, 9.55, 6.6], [9.91, 5.28, 5.1], [2.44, 3.31, 3.56], [0.26, 1.34, 7.01], [5.04, 3.11, 6.83], [7.76, 0.54, 10.68], [6.83, 5.3, 0.9], [2.13, 5.02, 5.18], [4.85, 7.96, 8.34], [0.61, 7.8, 1.01], [4.58, 4.89, 5.11], [6.19, 8.91, 10.28], [9.9, 5.34, 10.35], [8.72, 1.33, 3.84], [8.23, 9.78, 8.5], [0.05, 4.16, 2.3], [2.8, 8.45, 9.72], [4.28, 10.18, 4.24], [3.69, 7.04, 3.42], [2.08, 9.64, 2.89], [2.55, 3.34, 7.07], [10.04, 0.86, 1.71], [9.02, 6.24, 2.04], [9.86, 8.62, 3.5], [0.68, 9.5, 8.09], [6.42, 7.41, 2.53], [0.65, 7.05, 8.79], [8.56, 1.77, 8.5], [1.68, 2.38, 1.02], [0.06, 3.83, 8.11], [5.6, 2.21, 9.53], [5.1, 2.5, 4.45], [7.38, 9.52, 4.72], [4.3, 9.04, 1.25], [0.13, 2.85, 4.91], [9.03, 5.53, 7.81], [6.39, 0.66, 2.67], [7.78, 2.68, 1.15], [6.44, 6.07, 8.89], [8.09, 9.55, 1.73], [10.12, 7.68, 6.36], [7.14, 4.3, 3.78], [7.96, 6.84, 4.34], [8.0, 3.19, 6.34]], "Ta": [[0.63, 1.02, 0.43], [0.63, 4.42, 4.11], [8.79, 6.45, 6.07], [8.08, 1.03, 2.04], [4.15, 2.96, 8.55], [7.79, 5.77, 10.06], [6.46, 3.82, 5.47], [3.35, 3.28, 5.32], [1.0, 8.61, 9.91], [9.84, 0.24, 8.27], [2.49, 10.29, 4.83], [7.95, 8.52, 3.34], [0.25, 5.76, 1.27]], "Ti": [[7.36, 2.21, 10.04], [1.27, 8.11, 6.8], [3.55, 6.44, 5.11], [7.44, 9.65, 6.7], [7.86, 9.27, 10.39], [7.44, 5.7, 2.6], [10.01, 1.18, 5.16], [0.85, 8.19, 3.15]]}}, "density": {"method": "The volume that VASP's r²SCAN+rVV10 gave after the learned potential's quench.", "known_error": "It was 4% from the measured density (root mean square) in 45 oxide glasses and dense films.", "g_per_cm3": 5.55}, "thermal_conductivity": {"method": "Calculated by the harmonic theory of Allen and Feldman, in r²SCAN+rVV10 without spin, by our plane-wave PAW DFT code. That relaxed the cell's atoms again at its volume, to 0.003 eV/Å, and found its force constants by perturbation theory, at 500 eV and Γ. They were interpolated to 4×4×4 wavevectors, with the long-ranged forces of the Born charges. A mode's diffusivity sums its couplings to the others by the heat flux, and we gave that sum's delta function a Gaussian's standard deviation of 1.3 meV, which is four spacings of the lower half of the modes. The modes have Bose–Einstein statistics, and the structure is frozen at every temperature. Anharmonicity, the long free paths of sound waves, any electrons' heat and a film's interfaces are left out.", "known_error": "It usually reads low, and it failed its check on films. For about 55 bulk oxide glasses at room temperature, it gave a median 0.8 of the measured value, and 0.65 to 1.1 for eight in ten. About a quarter of those were measured as diffusivities, which we multiplied by our own heat capacities. For 19 oxide and nitride films the median was 0.8 too, but that range was 0.5 to 1.6, and it predicted the changes between one laboratory's films no better than assuming none. In–Zn and In–Ga–Zn oxides read 0.45 to 0.75, and no oxide of Hf or Zr could be checked. Other temperatures are nearly unchecked, and the cold values can be much lower still, as Si₃N₄'s was at 100 K.", "at_300_k_w_per_m_k": 0.839, "along_x_y_and_z_at_300_k_w_per_m_k": [0.823, 0.791, 0.903], "by_temperature_w_per_m_k": {"100 K": 0.378, "150 K": 0.548, "200 K": 0.674, "250 K": 0.768, "300 K": 0.839, "400 K": 0.932, "500 K": 0.988, "600 K": 1.02}}, "dielectric_response": {"method": "Perturbation theory in r²SCAN+rVV10 by our DFT code, on a shifted 2×2×2 mesh, with the ions' part from the harmonic modes at Γ. One soft mode can dominate that part in a cell.", "known_error": "These weren't themselves checked against measurements. In 356 oxide cells both constants were a median 2% above those of a method in VASP, whose static constant erred by about 25% against measured oxides. That one was 1.6 to 1.8 times too high for five of nine films with much La or Zr, and only 0.4 to 0.6 of the four highest measured constants, those of Nb₂O₅, SrTa₂O₆, LaLuO₃ and a bismuth borate.", "electronic_dielectric_constant": 3.99, "static_dielectric_constant": 16.8, "mean_born_charges_e": {"Al": 3.17, "O": -2.28, "Ta": 5.79, "Ti": 4.78}}, "run_times": ["r²SCAN+rVV10 relaxation, perturbation theory with a field and Allen–Feldman sums in our DFT code (97 atoms): 403 s on 16 vCPUs (AMD EPYC)."]}